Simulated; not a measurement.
{"formula": "C10H15LiO2S", "space_group": "P-1", "property": "refractive index and optical absorption", "method": {"name": "r²SCAN+rVV10 by independent particles, moved to HSE06's gap, without excitons, local fields, phonons or spin–orbit coupling", "program": "dft", "known_error": "In our tests on three crystals of molecules or rare-gas atoms the refractive index was 6 to 9% too high, partly because their relaxed cells are denser than the measured ones."}, "notes": ["Local fields, which are strong in a molecule or a molecular ion, would lower the index most along its bonds, and can halve the birefringence, though they hardly changed a carbonate's.", "The onsets rest on HSE06's gap, which is too narrow in such crystals, and leave out excitons, which lower a real edge and so take back much of that error, or reverse it. In our two tests, that gap lay 0.3 and 0.4 eV above the measured edge of absorption.", "Coordinates of k are in the reciprocal axes of the conventional cell.", "The remaining notes are on the crystal's structure and ground state.", "In a crystal of molecules, the gap in r²SCAN+rVV10 was typically 35 to 45% narrower than by G₀W₀ in our tests."], "structure": {"cell": {"a": 8.164, "b": 8.022, "c": 9.783, "alpha": 100.91, "beta": 108.53, "gamma": 112.99}, "sites": [["Li", "2i", 0.0889, 0.4276, 0.4558], ["H", "2i", 0.0498, 0.0345, 0.1509], ["H", "2i", 0.0723, 0.7199, 0.0688], ["H", "2i", 0.0762, 0.2712, 0.1717], ["H", "2i", 0.1223, 0.119, 0.6829], ["H", "2i", 0.1496, 0.95, 0.5568], ["H", "2i", 0.2736, 0.8628, 0.959], ["H", "2i", 0.2821, 0.09, 0.0185], ["H", "2i", 0.3175, 0.4489, 0.0541], ["H", "2i", 0.3368, 0.8856, 0.4554], ["H", "2i", 0.3602, 0.7606, 0.2988], ["H", "2i", 0.3781, 0.9284, 0.7731], ["H", "2i", 0.3782, 0.247, 0.4941], ["H", "2i", 0.4397, 0.1736, 0.8573], ["H", "2i", 0.4381, 0.1442, 0.3512], ["H", "2i", 0.4526, 0.3761, 0.3767], ["C", "2i", 0.0078, 0.868, 0.8205], ["C", "2i", 0.0173, 0.3441, 0.8748], ["C", "2i", 0.0616, 0.6481, 0.2749], ["C", "2i", 0.0751, 0.4467, 0.6724], ["C", "2i", 0.145, 0.9921, 0.6676], ["C", "2i", 0.2192, 0.4324, 0.9419], ["C", "2i", 0.2318, 0.9643, 0.9184], ["C", "2i", 0.2797, 0.7413, 0.371], ["C", "2i", 0.3207, 0.0238, 0.8065], ["C", "2i", 0.4753, 0.2797, 0.4361], ["O", "2i", 0.021, 0.1688, 0.3373], ["O", "2i", 0.3232, 0.6246, 0.4554], ["S", "2i", 0.3033, 0.525, 0.8179]], "relaxed_in": "r²SCAN+rVV10", "starting_structure": "a measured one from the Crystallography Open Database"}, "values": {"refractive_index_at_long_wavelengths": 1.69, "electronic_permittivity": 2.84, "refractive_index_at_589_nm": 1.71, "refractive_index_at_589_nm_by_polarisation": {"at 27° from b": 1.58, "at 17° from c": 1.76, "nearly perpendicular to the bc plane": 1.79}, "birefringence_at_long_wavelengths": 0.187, "birefringence_at_589_nm": 0.207, "abbe_number": 33, "onset_of_direct_absorption_at_1_per_μm_eV": 5.01, "onset_above_band_gap_eV": 0.02, "onset_of_direct_absorption_at_10_per_μm_eV": 5.07, "direct_absorption_at_589_nm_per_μm": 0, "efficiency_of_an_ideal_solar_cell_0.5_μm_thick_by_direct_absorption_percent": 0.0}, "ground_state": {"method": "r²SCAN+rVV10", "program": "dft", "energy_above_hull_meV_per_atom": 227, "magnetic_order": "none"}, "notes_on_the_results": {"notes": ["Every transition is moved up by 0.78 eV, which makes the least direct gap 4.99 eV, as in HSE06. That is also its band gap, to within 0.02 eV.", "The transition across r²SCAN+rVV10's least direct gap, at the zone-boundary point k = (0.5, −0.5, 0), is forbidden or nearly so: its Kane energy 2|p|²/m is under 0.01 eV. The first transition at that point whose mean Kane energy is 1 eV or more lies 0.76 eV higher. But absorption is strong just above that gap, so the transition across the least direct gap doesn't describe the edge.", "The polarisations' onsets lie close together: their spread, from where one reaches 1 per μm to where all do, is 0.07 eV.", "Up to 12 eV, the mean ε₂, smoothed by 0.1 eV, has 5 peaks, of which the lowest in energy and the most prominent are 2.1 at 5.2 eV, 2.9 at 5.7 eV, 1.8 at 6.5 eV and 2.6 at 10.5 eV."]}, "run_times": {"this_property": ["HSE06 single point with band energies (58 atoms, 18 k-points, bands at 6 k-points): 66 s on 32 vCPUs (Intel Xeon).", "r²SCAN+rVV10 single point with independent-particle optics (58 atoms, 48 k-points, 208 bands, k·p interpolation between the k-points): 41 s on 16 vCPUs (AMD EPYC).", "r²SCAN+rVV10 single point with independent-particle optics (58 atoms, 48 k-points, 1 k-point for the optics, 85 empty bands): 29 s on 16 vCPUs (AMD EPYC).", "Together these used 54 vCPU-minutes."]}}